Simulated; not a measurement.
{"formula": "AgMnPO4", "space_group": "P-1", "property": "surface energy and band edges", "of": {"face": "(0 1 1)", "termination": "4 O, with Mn at 0.66 Å beneath it as cut"}, "method": {"name": "r²SCAN+U (U = 1.7 eV on Mn) on a slab, with HSE06 for the band edges that are marked so", "program": "dft", "known_error": "Magnets with a gap are untested, and on ten faces of other crystals ionisation energies were on average 0.8 eV too low in r²SCAN and 0.4 eV off in HSE06, and up to 1.7 and 1.1 too low. No slab in those tests had a U."}, "notes": ["The slab was started in the crystal's magnetic order, and no other was tried at the face.", "The band edges are the crystal's own, and leave out the face's states in the gap.", "The moments are sizes, for each element's outermost atoms, however deep those lie. Each is within a sphere whose radius is about 0.4 of its atom's shortest bond, so a change in that bond at the face changes the value by that alone.", "The cut breaks 6.9 Ag–O (2.24 to 2.29 Å) and 6.9 Mn–O (2.15 to 2.19 Å) bonds per nm², for the two new faces together.", "With a U, the d or f electrons at a face may have several states, and no other was sought.", "The slab is bare and stoichiometric. A learned potential (PET-OMat) chose its cut and starting positions, from which r²SCAN+U relaxed it, with its middle held. A reconstruction may have been missed.", "The remaining notes are on the crystal's structure and ground state.", "In our tests on oxides, the gap in r²SCAN with a U missed measured ones by 0.5 eV on average, and was about as often too wide as too narrow.", "r²SCAN+U can choose the wrong magnetic order, or give one to a crystal that really has none."], "caution": "Some of these results are doubtful; see the notes after them.", "structure": {"cell": {"a": 5.73, "b": 6.645, "c": 9.69, "alpha": 74.33, "beta": 80.47, "gamma": 77.67}, "sites": [["Ag", "2i", 0.1748, 0.4772, 0.2587], ["Ag", "2i", 0.3066, 0.6247, 0.6224], ["Mn", "2i", 0.2182, 0.8313, 0.9286], ["Mn", "2i", 0.339, 0.9341, 0.288], ["P", "2i", 0.1865, 0.1503, 0.5881], ["P", "2i", 0.3113, 0.2907, 0.9632], ["O", "2i", 0.0742, 0.7365, 0.3764], ["O", "2i", 0.1301, 0.1627, 0.9421], ["O", "2i", 0.2193, 0.1229, 0.4343], ["O", "2i", 0.2275, 0.5272, 0.904], ["O", "2i", 0.2327, 0.9326, 0.6988], ["O", "2i", 0.3455, 0.2357, 0.1265], ["O", "2i", 0.372, 0.2807, 0.6036], ["O", "2i", 0.4343, 0.7825, 0.1112]], "relaxed_in": "r²SCAN+U (U = 1.7 eV on Mn)", "starting_structure": "a calculated one from the Materials Project", "slab": {"atoms": 112, "thickness_A": 23.7, "surface_cell": {"a": 5.73, "b": 10.16, "gamma": 91.0}}}, "values": {"surface_energy_J_per_m2": 0.61, "ionisation_energy_eV": 6.32, "electron_affinity_eV": 4.15, "ionisation_energy_hse06_eV": 7.06, "electron_affinity_hse06_eV": 3.76, "gap_at_face_eV": 1.88, "empty_surface_states_below_conduction_bottom_eV": 0.29, "tensile_surface_stress_averaged_over_directions_N_per_m": 1.8, "outer_atoms_move_out_from_slab_middle_A": {"O": {"least": -0.05, "greatest": 0.07}}, "moment_within_spheres_of_topmost_atoms_μB": {"Mn": 4.12}, "their_moment_within_spheres_in_the_crystal_μB": {"Mn": 4.18}}, "ground_state": {"method": "r²SCAN+U", "program": "dft", "energy_above_hull_meV_per_atom": 0, "magnetic_order": "antiferromagnetic"}, "notes_on_the_results": {"notes": ["Relaxing moves Ag atoms by up to 1.1 Å, so the values are of a face that has rearranged, and may no longer end as it was cut.", "Another cut of this face gives 0.61 J/m²."]}, "run_times": {"this_property": ["The learned potential PET-OMat, first guess at the structure, which DFT may not use (56 atoms): 14 s on 4 vCPUs (AMD EPYC).", "The learned potential PET-OMat, screening and relaxations of candidate slabs, 5 runs: from 7 s (at most 96 atoms) to 24 min (at most 200 atoms, 11 faces) on 16 vCPUs, summing to 37 min.", "r²SCAN+U relaxation in a fixed cell, 8 runs (spin-polarised, cell with vacuum): from 83 s (56 atoms, 6 k-points, 7 steps) to 5.8 min (168 atoms, 3 k-points, 8 steps) on 16 vCPUs, summing to 28 min.", "r²SCAN+U single point, 15 runs (spin-polarised): from 18 s (56 atoms, 6 k-points, cell with vacuum) to 8.3 min (168 atoms, 8 k-points, cell with vacuum) on 16 vCPUs, summing to 27 min.", "r²SCAN+U single point with band energies, 5 runs (spin-polarised): from 18 s (56 atoms, 16 k-points, bands at 1 k-point) to 15 min (168 atoms, 8 k-points, bands at 14 k-points, cell with vacuum) on 16 vCPUs, summing to 32 min.", "HSE06 single point (56 atoms, 12 k-points, spin-polarised): 84 s on 32 vCPUs (Intel Xeon).", "HSE06 single point, 4 runs (spin-polarised, cell with vacuum): from 2.5 min (56 atoms, 6 k-points) to 11 min (112 atoms, 3 k-points) on 16 vCPUs, summing to 27 min.", "Together these used 41 vCPU-hours.", "These runs were for 4 cuts of its faces together."]}}